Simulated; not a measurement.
{"material": "Fm-3m ThN(100) on I4/mcm Fe₂B(001)", "family": "joints between two conductors", "design": {"substrate": "Fe2B", "film": "ThN", "fit": 1}, "method": "One abrupt interface between two stoichiometric slabs in vacuum, at 0 K, with the film strained to the substrate. Indices are on the axes of each space group's standard setting. Each crystal was relaxed beforehand in r²SCAN+rVV10 in VASP. The learned potential PET-MAD ranked its faces and endings, and with D3 chose the arrangement, and but for magnetic metals and some other magnets set the film's thinning and inner displacements and each slab's far face, which DFT holds as they are. r²SCAN+rVV10 in our DFT code (PAW, 480 eV, dipole correction) relaxed up to 6 Å on each side of the interface, and the same atoms of each slab alone, for up to three pairs of endings. The values are those of the pair with the highest work of separation less the cost of its two cuts, which is the potential's less what the bare slabs gain in DFT.", "check_against_measurements": {"summary": "The works were compared with published values for 30 pairs. The 6 pairs of solid elements, whose values rest on estimated surface energies, were 0.27 J/m² off (root mean square), but the 24 of a metal on a carbide, nitride or boride, mostly measured as liquid drops and then raised by 28% (the median by which the solid metals' calculated surface energies exceed their liquids' measured surface tensions), were 1.3 J/m² too high on average, and their differences hardly beat predicting none (1.15 against 1.26 J/m²). The work functions of 41 faces, nearly all of elements, were 0.31 eV off, and 0.11 eV too low on average. Works between other compounds, and the distance, are unchecked. About a fifth of the library was added after this comparison: most of its magnets, ordered alloys and semimetals, every crystal of over 24 atoms, and those with Pr, Nd or a noble gas.", "properties": {"work of separation": {"bar": "missed, with an error in a change of 1.18 J/m², against a bar of 0.45 and 1.44 for predicting no change", "least_change_taken_as_resolved": "1.45 J/m²"}, "contact potential": {"bar": "missed, with an error in a change of 0.41 eV, against a bar of 0.30 and 0.82 for predicting no change", "least_change_taken_as_resolved": "0.45 eV"}}}, "warnings": ["Nothing tests how far the two crystals would react in time, or whether this interface could be grown. Other faces, endings or oxygen contents can give very different values."], "substrate": {"formula": "Fe2B", "space_group": "I4/mcm", "lattice_lengths_A": [5.081, 5.081, 4.226], "face": "(001)", "cells_in_the_ending": 1, "outer_planes_before_relaxing": "B₂, Fe₄ at 1.1 Å, B₂ at 2.1 Å", "on_the_relaxed_bare_face": "each element's outermost atom lies at a depth of 0.0 Å for B and 0.7 Å for Fe", "bare_work_function_eV": 5.46}, "film": {"formula": "ThN", "space_group": "Fm-3m", "lattice_lengths_A": [5.16, 5.16, 5.16], "face": "(100)", "cells_in_the_ending": 1, "outer_planes_before_relaxing": "ThN, ThN at 2.6 Å", "on_the_relaxed_bare_face": "each element's outermost atom lies at a depth of 0.0 Å for N and 0.0 Å for Th", "note": "The lattice lengths are the unstrained crystal's, and the bare levels the strained film's.", "bare_work_function_eV": 2.49}, "fit": "2 cells of ThN(100) on 1 of Fe₂B(001), with [010] along [010], in 25.8 Å² and 56 atoms; the film is strained by −1.5% and −1.5% in the plane and +1.4% along its normal", "values": {"work_of_separation_J_per_m2": 4.18, "shortest_distance_across_A": 1.53, "contact_potential_eV": -2.97}, "standard_errors": {}, "definitions": {"work_of_separation_J_per_m2": "The energy to part the interface into two relaxed slabs, with the film still strained.", "shortest_distance_across_A": "The shortest distance between an atom of the substrate and one of the film.", "contact_potential_eV": "The film's work function less the substrate's, on the bare faces that join."}, "search": ["the learned potential PET-MAD, with D3's dispersion, relaxed 30 placings of 3 pairs of endings, and has a work of separation of 4.64 J/m² for this one", "Fe₂B ends, before relaxing and in one cell of its face, in B₂, Fe₄ at 1.1 Å, B₂ at 2.1 Å", "ThN ends, before relaxing and in one cell of its face, in ThN, ThN at 2.6 Å", "the potential has no spin, and was given Cr in place of Fe", "in the search, ferromagnetic Fe₂B kept its bulk's structure throughout"], "other_endings": ["in the same DFT with Fe₂B ending in B, Fe₄ at 1.1 Å, B₂ at 2.1 Å (the cut goes through a plane of B₂, and leaves it partly filled, with B), which ranks 1.34 J/m² behind: contact potential −2.79 eV and work of separation 3.23 J/m², with a bare work function of 5.28 eV for Fe₂B and N–B nearest across (its joined cell's furthest atom, of B, moved 0.40 Å)"], "bonding": "shortest distance across 1.53 Å (N–B, the film's atom first); contacts within 1.17 times their covalent radii and 0.7 Å of both atoms' shortest: N–B 7.7 per nm² at 1.53 Å, Th–Fe 31.0 per nm² at 2.90–3.39 Å", "structure": {"cell_A": [[5.081, 0.0, 0.0], [0.0, 5.081, 0.0], [0.0, 0.0, 38.4]], "symbols": "Fe Fe Fe Fe B B Fe Fe Fe Fe B B Fe Fe Fe Fe B B Fe Fe Fe Fe B B Fe Fe Fe Fe B B Fe Fe Fe Fe B B Th N Th N Th N Th N Th N Th N Th N Th N Th N Th N", "substrate_atoms": 36, "positions_from_the_learned_potential_A": [[1.69, 0.85, 7.46], [3.39, 4.23, 7.46], [4.23, 1.69, 7.46], [0.85, 3.39, 7.46], [0.0, 0.0, 8.52], [2.54, 2.54, 8.52], [4.23, 3.39, 9.57], [0.85, 1.69, 9.57], [1.69, 4.23, 9.57], [3.39, 0.85, 9.57], [2.54, 2.54, 10.63], [0.0, 0.0, 10.63], [1.69, 0.85, 11.69], [3.39, 4.23, 11.69], [4.23, 1.69, 11.69], [0.85, 3.39, 11.69], [0.0, 5.08, 12.74], [2.54, 2.54, 12.74], [4.23, 3.39, 13.8], [0.85, 1.69, 13.8], [1.69, 4.23, 13.8], [3.39, 0.85, 13.8], [2.54, 2.54, 14.86], [0.0, 5.08, 14.86], [1.69, 0.85, 15.91], [3.39, 4.23, 15.91], [4.23, 1.69, 15.91], [0.85, 3.39, 15.91], [0.0, 5.08, 16.97], [2.54, 2.54, 16.97], [4.23, 3.39, 18.02], [0.85, 1.69, 18.02], [1.69, 4.23, 18.02], [3.39, 0.85, 18.02], [2.54, 2.54, 19.08], [0.0, 5.08, 19.08], [0.0, 2.53, 30.94], [5.08, 0.0, 30.86], [5.08, 5.07, 28.39], [5.08, 2.54, 28.53], [5.08, 2.54, 25.86], [5.08, 5.08, 25.86], [5.08, 5.08, 23.3], [5.07, 2.54, 23.3], [5.08, 2.54, 20.56], [5.08, 5.08, 20.84], [2.54, 5.07, 30.94], [2.54, 2.54, 30.86], [2.54, 2.53, 28.39], [2.54, 5.08, 28.53], [2.54, 5.08, 25.86], [2.54, 2.54, 25.86], [2.54, 2.54, 23.3], [2.53, 0.0, 23.3], [2.54, 5.08, 20.56], [2.54, 2.54, 20.84]], "relaxed_positions_A": [[1.69, 0.85, 7.46], [3.39, 4.23, 7.46], [4.23, 1.69, 7.46], [0.85, 3.39, 7.46], [0.0, 0.0, 8.52], [2.54, 2.54, 8.52], [4.23, 3.39, 9.57], [0.85, 1.69, 9.57], [1.69, 4.23, 9.57], [3.39, 0.85, 9.57], [2.54, 2.54, 10.63], [0.0, 0.0, 10.63], [1.69, 0.85, 11.69], [3.39, 4.23, 11.69], [4.23, 1.69, 11.69], [0.85, 3.39, 11.69], [0.0, 5.08, 12.74], [2.54, 2.54, 12.74], [4.23, 3.39, 13.8], [0.85, 1.69, 13.8], [1.69, 4.23, 13.8], [3.39, 0.85, 13.8], [2.54, 2.54, 14.86], [0.0, 5.08, 14.86], [1.7, 0.84, 15.91], [3.38, 4.24, 15.91], [4.24, 1.7, 15.91], [0.84, 3.38, 15.91], [0.0, 5.08, 16.88], [2.54, 2.54, 16.88], [4.11, 3.51, 18.05], [0.97, 1.57, 18.05], [1.57, 4.11, 18.05], [3.51, 0.97, 18.05], [2.54, 2.54, 19.31], [0.0, 5.08, 19.31], [0.01, 2.54, 30.96], [5.08, 0.0, 30.88], [5.08, 5.08, 28.41], [5.08, 2.54, 28.55], [5.08, 2.54, 25.88], [5.08, 5.08, 25.88], [5.08, 5.08, 23.32], [5.08, 2.54, 23.24], [5.08, 2.54, 20.6], [5.08, 5.08, 20.84], [2.55, 5.08, 30.96], [2.54, 2.54, 30.88], [2.54, 2.54, 28.41], [2.54, 5.08, 28.55], [2.54, 5.08, 25.88], [2.54, 2.54, 25.88], [2.54, 2.54, 23.32], [2.54, 0.0, 23.24], [2.54, 5.08, 20.6], [2.54, 2.54, 20.84]], "largest_force_eV_per_A": 0.059}, "run_times": ["structure search with the learned potential PET-MAD and D3 (56 atoms): 102 s on 16 vCPUs (AMD EPYC).", "r²SCAN+rVV10 relaxation of a slab in our DFT code, 4 runs (20 to 56 atoms): 160 to 3,673 s each on 16 vCPUs (AMD EPYC, Intel Xeon).", "r²SCAN+rVV10 single point of a slab in our DFT code, 3 runs (20 to 56 atoms): 31 to 1,444 s each on 16 vCPUs (AMD EPYC).", "r²SCAN+rVV10 relaxation of a slab in our DFT code, 2 runs (36 atoms): 140 to 149 s each on 16 vCPUs (AMD EPYC, Intel Xeon).", "r²SCAN+rVV10 single point of a slab in our DFT code, 2 runs (36 atoms): 67 to 75 s each on 16 vCPUs (AMD EPYC)."]}